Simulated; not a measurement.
{"material": "amorphous Zr₇₀Al₁₂Nb₁₀Si₈ oxide", "family": "optical oxide films and glasses", "design": {"base": "Zr", "second": "Nb", "second_percent": 10, "third": "Al", "third_percent": 12, "fourth": "Si", "fourth_percent": 8}, "nominal_atomic_percent": {"Al": 4.01, "Nb": 3.34, "O": 66.56, "Si": 2.68, "Zr": 23.41}, "method": "One cell of this glass, which learned potentials quenched from the melt and DFT then relaxed. One cell's values scatter about the glass's. Springs kept the hot anions from pairing. So fast a quench leaves more disorder than a real glass has, and the composition may really crystallise or unmix. VASP then calculated the cells in r²SCAN+rVV10 at one k-point, without spin. A cell counts as relaxed if no force is over 0.15 eV/Å. A learned potential proposes how the ions follow a strain or a field, and directions in which it slides are pinned. That can leave one cell's modulus a fifth too high. The moduli are Voigt's averages, an upper bound. Neighbours are counted within 1.32 times the cation's usual distance to its three nearest anions, and their means are over the cations. The mean bond length averages each kind of bond's median. The formation energy is from the elements' crystals and molecules, whose runs had their own cutoff and k-meshes, with no correction. The electrons' responses are plain r²SCAN's. The spectrum is of independent electrons on a finer mesh, with the empty bands raised by HSE06's shift. Tauc's line is fitted where α is 30,000 to 200,000 per cm, and no gap is given where it ends well below the cells' lowest transitions. The index is at 633 nm, from ε∞ in a finite field, with that spectrum's dispersion.", "check_against_measurements": {"summary": "Against measurements on dense films and bulk glasses of oxides and oxynitrides, this method's mean error, and its root-mean-square error in a change, were: density 1% low and 5% (45 cases); Young's modulus 18% low and 21% (29 cases); index 1% high and 3% (34 cases); dielectric constant κ 3% low and 37% (76 cases); Tauc gap 13% low and 23% (31 cases, and 1 with no value). Over amorphous materials of all sorts, they were 1% high and 2% for 50 bond lengths, and 1% high and 13% for 53 coordination numbers. No formation energy or thermal conductivity was compared.", "properties": {"density": {"bar": "met", "least_change_taken_as_resolved": "12%"}, "Young's modulus": {"bar": "missed, with an error in a change of 21% (23% among films), against a bar of 11% and 64% for predicting no change", "least_change_taken_as_resolved": "26%"}, "refractive index": {"bar": "missed, with an error in a change of 4.1% among films, against a bar of 3.5% and 19% for predicting no change", "least_change_taken_as_resolved": "7%"}, "dielectric constant κ": {"bar": "missed, with an error in a change of 37% (45% among films), against a bar of 15% and 90% for predicting no change", "least_change_taken_as_resolved": "57%"}, "Tauc gap": {"bar": "missed, with an error in a change of 23%, against a bar of 9% and 39% for predicting no change", "least_change_taken_as_resolved": "26%"}, "mean bond length": {"bar": "missed, with an error in a change of 2.7% among films, against a bar of 2% and 22% for predicting no change", "least_change_taken_as_resolved": "4%"}, "mean coordination number": {"bar": "missed, with an error in a change of 13% (15% among films), against a bar of 10% and 69% for predicting no change", "least_change_taken_as_resolved": "17%"}}}, "known_limit": "In the comparison with measurements, five of nine films with much La or Zr had a calculated κ of 1.6 to 1.8 times the measured one, though two of LaLuO₃ had a third too little. So a rise in κ that comes from adding either may not be real.", "atoms_in_the_cell": {"Al": 5, "Nb": 3, "O": 67, "Si": 3, "Zr": 23}, "density_g_per_cm3": 5.096, "youngs_modulus_gpa": 140.853, "mean_coordination": 6.029, "mean_bond_length_angstrom": 2.06, "formation_energy_ev_per_atom": -3.472, "static_dielectric_constant": 21.22, "refractive_index": 2.134, "tauc_gap_ev": 4.211, "bulk_modulus_gpa": 139.879, "shear_modulus_gpa": 52.866, "electronic_dielectric_constant": 4.396, "hse06_gap_between_levels_at_gamma_ev": 4.061, "failures": [], "structure_from_the_learned_potential": {"cubic_cell_side_angstrom": 10.608, "positions_angstrom": {"Al": [[2.085, 2.553, 0.702], [2.364, 8.638, 0.071], [8.521, 8.159, 2.436], [5.583, 5.623, 0.126], [5.371, 3.32, 8.737]], "Nb": [[0.629, 4.068, 3.757], [0.211, 0.991, 5.798], [2.329, 10.135, 2.622]], "O": [[3.506, 1.64, 0.084], [6.761, 6.756, 8.222], [7.122, 4.782, 10.53], [0.741, 6.359, 1.009], [6.865, 9.92, 4.518], [1.247, 4.391, 5.644], [9.91, 5.436, 4.753], [4.111, 7.986, 5.942], [4.93, 1.287, 5.108], [3.449, 10.337, 6.96], [7.109, 7.011, 5.512], [9.647, 4.768, 10.419], [2.664, 2.643, 4.697], [3.477, 5.487, 7.048], [1.374, 1.036, 1.805], [6.918, 1.241, 7.076], [9.479, 7.145, 9.604], [6.904, 7.562, 2.846], [4.437, 10.242, 9.346], [1.384, 10.578, 4.445], [4.786, 5.888, 4.558], [9.524, 4.606, 7.633], [9.504, 10.306, 5.22], [4.872, 3.703, 6.141], [4.014, 7.665, 8.543], [1.73, 3.547, 2.182], [6.193, 2.0, 9.575], [4.804, 4.659, 1.405], [9.72, 7.603, 6.607], [4.951, 3.228, 3.543], [3.554, 9.47, 1.146], [1.241, 7.044, 8.204], [9.176, 7.93, 4.064], [9.755, 4.165, 2.566], [6.869, 10.084, 9.87], [1.876, 5.606, 3.531], [8.875, 2.473, 9.692], [1.42, 4.35, 8.103], [5.72, 7.399, 0.21], [9.764, 10.353, 9.651], [9.007, 1.643, 1.67], [6.446, 2.363, 1.584], [8.893, 6.748, 1.525], [1.62, 7.322, 5.685], [1.506, 1.806, 7.205], [6.085, 10.283, 1.867], [7.192, 4.582, 5.342], [2.861, 6.943, 10.593], [3.663, 0.981, 2.845], [6.732, 4.024, 7.796], [1.84, 9.452, 9.167], [1.033, 1.842, 9.976], [3.846, 2.533, 8.19], [6.165, 9.15, 6.995], [9.624, 1.572, 7.283], [8.552, 9.566, 7.719], [4.112, 9.122, 3.726], [3.832, 6.931, 2.324], [0.79, 9.602, 6.811], [4.754, 4.9, 9.353], [1.663, 8.411, 3.333], [10.576, 2.358, 4.608], [2.413, 4.244, 10.535], [8.963, 9.793, 2.066], [7.161, 4.55, 2.581], [1.038, 9.304, 1.093], [7.631, 2.046, 4.198]], "Si": [[9.913, 6.309, 0.362], [3.968, 2.031, 4.015], [5.792, 3.72, 2.285]], "Zr": [[7.939, 0.816, 8.703], [5.567, 5.707, 6.32], [2.859, 0.811, 8.745], [8.039, 5.843, 4.073], [8.007, 5.3, 8.777], [8.483, 3.533, 1.096], [10.268, 8.743, 8.412], [0.331, 8.699, 4.858], [2.812, 5.653, 9.008], [7.578, 0.623, 2.917], [6.584, 2.651, 5.766], [7.958, 8.814, 5.907], [5.803, 8.521, 8.938], [10.325, 0.266, 0.836], [5.263, 8.337, 2.065], [3.237, 7.091, 4.281], [10.564, 2.895, 8.539], [2.632, 8.444, 7.284], [5.319, 0.72, 0.243], [4.966, 9.867, 5.543], [2.878, 3.509, 6.569], [2.478, 5.525, 1.544], [0.295, 5.808, 6.692]]}}, "structure_relaxed_by_dft": {"cubic_cell_side_angstrom": 10.612, "positions_angstrom": {"Al": [[2.085, 2.557, 0.707], [2.399, 8.652, 0.063], [8.531, 8.159, 2.439], [5.584, 5.642, 0.111], [5.367, 3.313, 8.76]], "Nb": [[0.621, 4.077, 3.755], [0.22, 0.986, 5.812], [2.318, 10.133, 2.627]], "O": [[3.492, 1.633, 0.075], [6.771, 6.749, 8.235], [7.11, 4.783, 10.535], [0.743, 6.332, 1.036], [6.872, 9.908, 4.522], [1.249, 4.394, 5.648], [9.913, 5.426, 4.732], [4.127, 7.982, 5.944], [4.966, 1.284, 5.087], [3.454, 10.34, 6.954], [7.097, 7.025, 5.515], [9.631, 4.778, 10.413], [2.675, 2.596, 4.737], [3.462, 5.509, 7.037], [1.369, 1.042, 1.815], [6.912, 1.229, 7.077], [9.523, 7.176, 9.625], [6.913, 7.558, 2.85], [4.444, 10.25, 9.343], [1.376, 10.58, 4.413], [4.791, 5.891, 4.541], [9.53, 4.611, 7.63], [9.509, 10.309, 5.22], [4.865, 3.712, 6.136], [4.02, 7.674, 8.551], [1.757, 3.537, 2.202], [6.189, 1.997, 9.594], [4.806, 4.688, 1.397], [9.733, 7.617, 6.603], [4.914, 3.251, 3.529], [3.585, 9.483, 1.139], [1.25, 7.048, 8.202], [9.175, 7.923, 4.069], [9.771, 4.134, 2.538], [6.868, 10.092, 9.886], [1.875, 5.603, 3.536], [8.864, 2.494, 9.672], [1.42, 4.355, 8.112], [5.716, 7.413, 0.214], [9.787, 10.368, 9.646], [8.982, 1.629, 1.642], [6.419, 2.372, 1.585], [8.897, 6.747, 1.527], [1.619, 7.325, 5.685], [1.5, 1.8, 7.222], [6.106, 10.282, 1.874], [7.191, 4.597, 5.36], [2.857, 6.947, 10.601], [3.67, 0.98, 2.833], [6.727, 3.998, 7.809], [1.852, 9.454, 9.163], [1.008, 1.859, 10.003], [3.853, 2.535, 8.188], [6.166, 9.147, 7.003], [9.624, 1.571, 7.275], [8.544, 9.56, 7.741], [4.099, 9.136, 3.729], [3.832, 6.944, 2.326], [0.799, 9.624, 6.797], [4.755, 4.908, 9.346], [1.652, 8.399, 3.328], [10.603, 2.365, 4.616], [2.423, 4.238, 10.541], [8.991, 9.79, 2.083], [7.161, 4.55, 2.591], [1.076, 9.316, 1.092], [7.62, 2.054, 4.2]], "Si": [[9.927, 6.31, 0.366], [3.977, 2.022, 4.012], [5.782, 3.733, 2.285]], "Zr": [[7.932, 0.82, 8.71], [5.552, 5.732, 6.316], [2.866, 0.808, 8.749], [8.022, 5.854, 4.073], [8.002, 5.27, 8.775], [8.475, 3.527, 1.088], [10.275, 8.753, 8.423], [0.323, 8.697, 4.854], [2.807, 5.658, 9.013], [7.591, 0.61, 2.939], [6.586, 2.667, 5.781], [7.964, 8.815, 5.923], [5.816, 8.526, 8.946], [10.33, 0.273, 0.838], [5.267, 8.347, 2.078], [3.233, 7.091, 4.283], [10.566, 2.899, 8.54], [2.64, 8.439, 7.28], [5.311, 0.72, 0.267], [4.976, 9.877, 5.551], [2.879, 3.512, 6.574], [2.498, 5.518, 1.55], [0.296, 5.812, 6.688]]}}, "run_times": ["melt and quench on the learned potential PET-MAD-S 1.6 (with VASP's single points, to correct its pressure), 6 runs (96 to 102 atoms): 6,523 to 7,378 s each on 4 vCPUs (AMD EPYC).", "r²SCAN+rVV10 relaxation in VASP, 6 runs (96 to 102 atoms): 404 to 1,354 s each on 16 vCPUs (AMD EPYC).", "r²SCAN response to a field in VASP, 4 runs (96 to 102 atoms): 1,403 to 3,490 s each on 16 vCPUs (AMD EPYC).", "r²SCAN+rVV10 force constants in VASP, 4 runs (96 to 102 atoms): 505 to 749 s each on 16 vCPUs (AMD EPYC).", "r²SCAN+rVV10 elastic constants in VASP, 6 runs (96 to 102 atoms): 767 to 1,900 s each on 16 vCPUs (AMD EPYC).", "HSE06 levels in VASP, 4 runs (96 to 102 atoms): 165 to 332 s each on 16 vCPUs (AMD EPYC, Intel Xeon).", "r²SCAN optical spectrum in VASP, 4 runs (96 to 102 atoms): 548 to 1,302 s each on 16 vCPUs (AMD EPYC, Intel Xeon)."]}